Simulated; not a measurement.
{"formula": "HfCo5", "space_group": "P6/mmm", "property": "optical response and colour of a metal", "method": {"name": "r²SCAN", "program": "dft", "known_error": "In our tests on 21 metals, its reflectance near 633 nm missed the measured one by 4 percentage points in the median, but by 19 to 28 in copper, TiN and AuAl₂, and in an earlier test by 38 in VN."}, "notes": ["The spectrum is that of independent particles, without local fields or spin–orbit coupling. The free electrons' damping isn't calculated, but taken as 0.1 eV. The transitions between bands are smeared by 0.1 eV, and their lifetimes, which would smooth peaks and dips, are left out.", "A reflectance is a flat surface's at normal incidence, and the colour is that of its mirror reflection in daylight. They and ε are means over polarisations. The film is free-standing and has that mean ε, and the sunlight is AM1.5G. The sphere is far smaller than the wavelength, and a value for a range is a mean over photon energy.", "These are the figures of the magnetic order that is given, and can change much with that order. The plasma energy and colour can be far off if the moments are false.", "The lowest plasmon is taken as the first energy at which ε₁ rises through zero with an ε₂ under 2, or under 5 if that zero is sharp. The strongest peak of energy loss can lie far higher. Over 8 eV ε₁ often grazes zero, so the plasmon can be many eV wide, and another zero could have counted. Its energy hasn't been tested against measurement.", "The remaining notes are on the crystal's structure and ground state.", "r²SCAN puts the magnetic metals Cr, Fe and Co too low in energy beside many of their compounds, so one that has been made can seem unstable, most of all where that element is among its competing phases.", "r²SCAN can give a metal moments that are too large, or that the real one lacks, and can choose the wrong order."], "caution": "The crystal's structure or ground state is in some doubt; see the notes after the results.", "structure": {"cell": {"a": 4.728, "c": 3.953}, "sites": [["Hf", "1a", 0, 0, 0], ["Co", "2c", "1/3", "2/3", 0], ["Co", "3g", 0.5, 0, 0.5]], "relaxed_in": "r²SCAN", "starting_structure": "a calculated one from the Alexandria database"}, "values": {"unscreened_plasma_energy_of_free_electrons_eV": 4.31, "least_unscreened_plasma_energy_over_polarisations_eV": 4.04, "polarisation_of_plasmon_and_onset": "along c", "lowest_plasmon_eV": 15.09, "interband_onset_eV": null, "reflectance_percent": {"450 nm": 60, "550 nm": 59, "633 nm": 59, "650 nm": 59}, "permittivity_at_633_nm": {"ε1": -3.2, "ε2": 25}, "interband_ε2": {"0.5 eV": 102, "0.75 eV": 70, "1 eV": 48, "1.25 eV": 37, "1.5 eV": 27, "2 eV": 24, "3 eV": 16, "5 eV": 8.0}, "plasmonic_quality_−ε1/ε2_at_633_nm": 0.13, "colour_CIELAB": {"L*": 81, "a*": 1, "b*": -1, "C*": 1}, "sunlight_absorbed_by_an_opaque_piece_percent": 35, "daylight_through_a_10_nm_film_percent": 18, "width_of_hyperbolic_range_eV": 0.0, "absorption_of_a_small_sphere_in_water_um2_per_um3": {"400 to 700 nm": 13, "700 to 1350 nm": 4.3}, "mean_interband_ε2_from_800_to_2500_nm": 53}, "ground_state": {"method": "r²SCAN", "program": "dft", "energy_above_hull_meV_per_atom": 90, "magnetic_order": "ferromagnetic"}, "notes_on_the_results": {"notes": ["The free electrons' plasma energy is 4.31 eV (4.0 across c and 4.8 along c). The plasmon is given for light polarised along c, where the crystal conducts best. That polarisation's ε₁ first rises through zero at 9.41 eV, but with an ε₂ of 2.1 that is too damped to count as a plasmon. With such a loss a zero counts only if its width is under a fifth of its energy, and this one's width is 2.06 eV. The lowest zero that is sharp, or has little loss, is the plasmon at 15.09 eV.", "For light polarised along c, the ε₂ of the transitions between bands is already over 1 at 0.3 eV, the lowest energy that is looked at, so no onset is given. A clear window, in which it stays under 1 just above the plasmon, is looked for only where the plasmon lies under 5 eV.", "At 633 nm, depending on the polarisation, it reflects 61% across c and 57% along c, a contrast of 4 points.", "The absorption of a small sphere of it in water has no strong, clear peak between 0.5 and 5 eV, but rises to 66 μm² per μm³ by 5 eV. The sphere's plasmon needs ε₁ near −3.5 and a small ε₂.", "The remaining notes are on the crystal's structure and ground state.", "Another structure of this formula, one built by analogy in space group F-43m, lies 44 meV per atom below the crystal."]}, "run_times": {"this_property": ["r²SCAN single point with independent-particle optics (6 atoms, 1,573 k-points, 116 bands, k·p interpolation between the k-points, spin-polarised): 4.0 min on 4 vCPUs (Intel Xeon)."]}}